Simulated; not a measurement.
{"formula": "Sc5Si2Sb2", "space_group": "Cmce", "property": "relaxed structure and formation energy", "method": {"name": "r²SCAN", "program": "dft", "known_error": "On compounds other than oxides and halides in our tests, it missed measured formation enthalpies by 0.06 eV per atom and volumes by 1.6% on average. Its competing phases and elements may have used any of our builds. Put on one zero, their energies agreed within 0.13 meV per atom in nine of ten, but about one magnetic run in fifty ended in another state."}, "notes": ["A learned potential took the relaxation's first steps, and DFT finished it. No distortion of lower symmetry was looked for, except any that an order of spins or orbitals brings, so the crystal may be unstable against one.", "The values with spin–orbit coupling rest on a further run, with no atom moved. All the others leave it out.", "The hull is built from a list of measured and predicted phases of these elements, in the same method. Most of those were relaxed by a learned potential and then loosely by DFT, which in a few left the potential's cell as it was.", "In our tests the cohesive energies of 22 transition metals missed by 0.4 eV per atom on average, and a compound carries its elements' errors in proportion.", "The states at the Fermi level are averaged over about 0.1 eV.", "A label such as Sc1 counts that element's sites, in the structure's order.", "The formation energy is relative to hcp Sc (ferromagnetic in r²SCAN, unlike the real metal; the moments lower that metal by about 40 meV per Sc atom), diamond Si and rhombohedral Sb.", "Our list of phases has no other structure of this formula, so none was compared."], "values": {"formation_energy_eV_per_atom": -0.982, "energy_above_hull_meV_per_atom": 0, "cohesive_energy_eV_per_atom": 4.82, "band_gap_eV": 0.0, "states_at_fermi_level_per_eV_per_atom": 0.72, "unenhanced_sommerfeld_coefficient_mJ_per_K2_per_mol_of_atoms": 1.7, "density_g_per_cm3": 4.5, "volume_Å3_per_atom": 21.51, "magnetic_order": "none", "formation_energy_with_spin_orbit_eV_per_atom": -0.982, "band_gap_with_spin_orbit_eV": 0.0, "states_at_fermi_level_with_spin_orbit_per_eV_per_atom": 0.72, "dimensions_of_bonding": 3, "is_polar": false, "nearest_neighbours_Å": {"Si–Si": 2.7, "Sc–Si": 2.77, "Sc–Sb": 2.94}, "neighbours": {"Sc1": "4 Si (2 at 2.88 and 2 at 2.90 Å), 2 Sb at 2.94 Å and 8 Sc (4 at 3.26 and 4 at 3.27 Å)", "Sc2": "3 Si (1 at 2.77, 1 at 2.81 and 1 at 2.82 Å), 3 Sb (1 at 2.98 and 2 at 2.99 Å) and 4 Sc at 3.26 to 3.53 Å", "Si": "1 Si at 2.70 Å and 8 Sc at 2.77 to 2.90 Å", "Sb": "7 Sc (1 at 2.94, 2 at 2.98 and 4 at 2.99 Å)"}, "shortest_distances_of_other_pairs_Å": {"Sb–Sb": 3.89}, "lowest_mixture_of_other_formulas": [{"formula": "ScSb", "space_group": "Fm-3m", "share_of_atoms": 0.444, "formation_energy_eV_per_atom": -1.121, "structure_is_from": "the Materials Project"}, {"formula": "Sc5Si3", "space_group": "P6_3/mcm", "share_of_atoms": 0.444, "formation_energy_eV_per_atom": -0.81, "structure_is_from": "the Materials Project"}, {"formula": "ScSi", "space_group": "Cmcm", "share_of_atoms": 0.111, "formation_energy_eV_per_atom": -0.87, "structure_is_from": "the Materials Project"}], "energy_above_that_mixture_meV_per_atom": -27}, "structure": {"cell": {"a": 14.245, "b": 7.365, "c": 7.379}, "sites": [["Sc", "4a", 0, 0, 0], ["Sc", "16g", 0.1237, 0.1656, 0.3337], ["Si", "8f", 0, 0.1303, 0.6289], ["Sb", "8d", 0.2061, 0, 0]], "relaxed_in": "r²SCAN", "before_relaxation": {"source": "a calculated one from the Alexandria database", "space_group": "Cmce", "cell": {"a": 14.279, "b": 7.356, "c": 7.366}, "sites": [["Sc", "4a", 0, 0, 0], ["Sc", "16g", 0.1239, 0.167, 0.3321], ["Si", "8f", 0, 0.1295, 0.628], ["Sb", "8d", 0.2072, 0, 0]]}}, "notes_on_the_results": {"notes": ["The relaxed crystal is itself among the listed phases, one from Alexandria.", "No lower state came from starting with parallel or opposed spins. The first, coarse run had moments, which died in the relaxation."]}, "run_times": {"relaxation_and_ground_state": ["The learned potential PET-MAD, first guess at the structure, which DFT may not use (18 atoms): 12 s on 4 vCPUs (Intel Xeon).", "r²SCAN single point (18 atoms, 3×3×3 k-mesh, spin-polarised): 7 s on 16 vCPUs (AMD EPYC).", "r²SCAN single point, 11 runs (18 atoms): from 12 s (96 k-points, light settings) to 93 s (96 k-points, spin-polarised, light settings) on 4 vCPUs, summing to 9.4 min.", "r²SCAN relaxation, 2 runs (18 atoms, 96 k-points, spin-polarised, 6 steps): 23 to 27 s each on 16 vCPUs (AMD EPYC).", "r²SCAN single point with band energies (18 atoms, 144 k-points, bands at 127 k-points): 3 s on one H100 GPU.", "r²SCAN single point with density of states (18 atoms, 48 k-points, 384-point k-mesh for the density of states): 14 s on 16 vCPUs (AMD EPYC).", "r²SCAN+SOC single point with density of states (18 atoms, 48 k-points, 384-point k-mesh for the density of states): 31 s on 16 vCPUs (AMD EPYC).", "Together these used 66 vCPU-minutes and 3 s of an H100."]}}